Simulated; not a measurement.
{"fragment": "SiH3", "formula": "SiH3", "covered_by": "Si*, 12 in the cell, or 11.8 a nm²", "face": "Ru(0001)", "about": "Part of a network of reactions for the thermal atomic layer deposition of Ru on itself. The slab was cut from the crystal at rev-vdW-DF2's lattice (a = 2.711, c = 4.276 Å), and is 6.4 Å thick, with its lowest 50% of atoms held. In rev-vdW-DF2's tests of this slab with Cl, CO and an adatom, a finer k-mesh than the energies' moved an energy of adsorption by up to 0.01 eV (0.5%), a wider cell (where the site was the same) by 0.01 eV (0.6%), and more held layers by 0.07 eV (3.3%), where the percentages are of those energies' mean size.", "method": "Plane-wave PAW DFT in our DFT code. rev-vdW-DF2 made the structures and vibrations, from starts that learned potentials proposed, and r²SCAN+rVV10, optB88-vdW and RPBE are single points on those structures. optB88-vdW is close kin to rev-vdW-DF2, so their agreement shows little. RPBE has no dispersion, so it binds large fragments too weakly, to the slab and to each other. A star marks what is adsorbed. Energies are electronic, with no zero-point energy unless they say so. PET-MAD ran with D3 dispersion. The slab is Ru64, with its lowest 32 atoms held, in a cell of 1.02 nm² by 25 Å, with a dipole correction. Its k-mesh is 2×2 shifted for structures and 3×3 shifted for energies, which are extrapolated from a Gaussian smearing of 0.2 eV. Each energy had a search for lower electronic states. rev-vdW-DF2's also tested for a magnet, and the other methods have spin only where it found one. In a bond or a structure the slab's atoms are marked (s) and the layer's (l), and z is from the slab's highest atom under the layer alone. Atoms count as bonded within 1.22 times the sum of their covalent radii plus 0.1 Å, and hollows of different stacking aren't told apart. Wavenumbers are with the slab held still, so by the reduced mass the stretch of a bond to one of its atoms is too low, by up to about half where that atom is much the lighter. The layer is held still too, so the stretch of a heavy atom's bond to one of its light atoms can be several times too low. The layer serves as the surface. Its atoms stay near their places in the lowest arrangement found in which all touch the slab, and none of the slab's moves by over about 1.8 Å. Each energy is taken against that layer alone. Whatever the equation names is added to the whole layer. Whether such a layer would form, or last at a process's temperature, isn't tested here.", "the_layer_alone_in_rev-vdW-DF2": {"copies_by_their_bonds": {"Si to 3 Ru": 12}, "contacts_of_bonding_length_between_copies": {"Si–Si": 16}}, "known_errors": ["Against 9 binding energies of H, O and small molecules on Ru, Rh and Ir, derived from measurements, the mean absolute error was 0.33 eV (29% of the mean size) in rev-vdW-DF2, 0.49 (43%) in r²SCAN+rVV10, 0.33 (29%) in optB88-vdW and 0.29 (25%) in RPBE. In rev-vdW-DF2, all of them were too strong. RPBE's error is mostly that of NH₃ and two alkanes, which it binds too weakly or not at all. In rev-vdW-DF2, 7 differences between them of over 0.2 eV (0.61 on average) were 25% off, and 100% had the right sign. So rev-vdW-DF2 missed our pass mark (0.2 eV and 25%, with differences under 50% off and 85% right in sign). Trends between faces are barely tested. No measured case had a halogen, a precursor or a large ligand, or was on Mo or a compound.", "That check is of clean faces. Among spectators only two values were checked, water's binding among O on Ru and CO's barrier to burning among O on Rh (with 0.44 of a layer, against the measured 0.5), and the mean absolute error was 0.18 eV (20% of the mean size) in rev-vdW-DF2, 0.33 (37%) in r²SCAN+rVV10, 0.18 (21%) in optB88-vdW and 0.27 (30%) in RPBE. These are too few for a pass.", "A lower arrangement may exist. A fragment that is no step's reactant has seldom had such a start.", "Of 161 random states and tops on covered faces, a search twice as long from another seed found one lower by over 0.1 eV for 29 (18%), by 1.12 eV at most, and only a higher one for 25. It found one for 1 of the 2 that had none.", "In 14 random cases with no spin in the narrower cells, VASP's r²SCAN+rVV10 gave the saddles' heights over their two ends within 0.008 eV of this program's on average (1.0% of their mean size), and 0.04 eV at worst."], "search": "The learned potential PET-MAD relaxed 32 starts, and then 16 changes to the lowest. Another learned potential relaxed the lowest again, with more starts. DFT relaxed 3 of the proposed structures.", "reaction": "SiH4(g) → SiH3* + 0.5 H2(g)", "its_energy_eV": {"covered": {"rev-vdW-DF2": -0.99, "r²SCAN+rVV10": -1.13, "optB88-vdW": -0.97, "RPBE": -0.62, "range": "0.51 eV, 55% of their mean size (0.16 eV without RPBE)", "signs": "agree"}, "clean": {"rev-vdW-DF2": -2.6, "r²SCAN+rVV10": -2.98, "optB88-vdW": -2.37, "RPBE": -1.96}}, "rise_from_the_clean_face_eV": {"rev-vdW-DF2": 1.61, "r²SCAN+rVV10": 1.85, "optB88-vdW": 1.4, "RPBE": 1.33, "range": "0.52 eV, 34% of their mean size (0.45 eV without RPBE)", "signs": "agree"}, "in_rev-vdW-DF2": {"bonded": "Si to 1 Si", "bonded_on_the_clean_face": "Si to 3 Ru; H to 1 Ru (×2)", "bonds_to_the_slab_Å": {"Si1–Si(l)": [2.35]}, "own_bonds_Å": {"Si1–H2": 1.49, "Si1–H3": 1.5, "Si1–H4": 1.49}, "bader_charge_e": 0.15, "bader_charges_e": {"Si1": 2.07, "H2": -0.64, "H3": -0.64, "H4": -0.64}, "work_function_eV": {"the_layer_alone": 5.05, "with_it": 4.88}, "wavenumbers_cm-1": "62 69 148 287 468 471 821 891 899 2130 2151 2159", "structure_Å": "Si1 0.00 0.00 3.85; H2 0.02 -1.42 4.31; H3 -1.20 0.70 4.41; H4 1.24 0.70 4.29; Si(l) -0.14 0.07 1.51"}, "doubts": ["Some of these results are doubtful; see the notes after them."], "notes_on_the_results": {"doubts": ["SiH3* moves distant atoms of the slab or the layer by up to 0.95 Å, so its energy may include a change of the face itself."]}, "run_times": ["a search for a fragment's layers with the learned potential PET-MAD (86 atoms): 1,168 s on 16 vCPUs (AMD EPYC).", "anneals by molecular dynamics, and relaxations with a learned potential, and not DFT (76 atoms): 113 s on one shared H100.", "relaxations with a learned potential, and not DFT, 2 runs (76 to 80 atoms): 2 to 11 s each on one shared H100.", "rev-vdW-DF2 relaxation of a slab in our DFT code, 8 runs (76 to 80 atoms): 38 to 92 s each on 16 vCPUs (AMD EPYC).", "rev-vdW-DF2 single point on a slab in our DFT code, with a search for lower electronic states, 6 runs (76 to 80 atoms): 16 to 362 s each on 16 vCPUs (AMD EPYC, Intel Xeon).", "a search for a fragment's poses with the learned potential PET-MAD (80 atoms): 168 s on 16 vCPUs (AMD EPYC).", "r²SCAN+rVV10 single point on a slab in our DFT code, with a search for lower electronic states, 3 runs (76 to 80 atoms): 116 to 145 s each on 16 vCPUs (AMD EPYC).", "optB88-vdW single point on a slab in our DFT code, with a search for lower electronic states, 3 runs (76 to 80 atoms): 33 to 59 s each on 16 vCPUs (AMD EPYC).", "RPBE single point on a slab in our DFT code, with a search for lower electronic states, 3 runs (76 to 80 atoms): 35 to 60 s each on 16 vCPUs (AMD EPYC).", "rev-vdW-DF2 force constants of an adsorbate by finite differences in our DFT code (80 atoms): 371 s on 16 vCPUs (AMD EPYC)."]}